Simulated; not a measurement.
{"formula": "MoF4", "space_group": "P1", "property": "relaxed structure and formation energy", "method": {"name": "r²SCAN+U+rVV10 (U = 2.7 eV on Mo)", "program": "dft", "known_error": "On oxides and halides with a U in our tests, it missed measured formation enthalpies by 0.03 eV per atom and volumes by 2% on average; but in 131 F-rich crystals, r²SCAN+rVV10, mostly without a U, made every volume smaller than the measured one, by 6% on average. Its competing phases and elements may have used one too. Put on one zero, their energies agreed within 0.13 meV per atom in nine of ten, but about one magnetic run in fifty ended in another state."}, "notes": ["The hull is built from a list of measured and predicted phases of these elements, in the same method. Most of those were relaxed by a learned potential and then loosely by DFT, which in a few left the potential's cell as it was.", "The energies of the metals with a U, and of O₂, F₂ and Cl₂, each have a shift that is fitted to measured formation enthalpies.", "In our tests on fluorides of Cr and Co, the method favoured the metal's higher valence by about 0.2 eV per metal atom, which bears on the energy above the hull.", "A label such as Mo1 counts that element's sites, in the structure's order.", "The formation energy is relative to Mo's fitted energy and F₂'s fitted energy.", "Its gap is called direct or indirect in the zone of the magnetic cell, which is twice as large as the crystal's primitive cell and folds its bands.", "r²SCAN+U+rVV10 can choose the wrong magnetic order, or give one to a crystal that really has none."], "caution": "Some of these results are doubtful; see the notes after them.", "structure": {"cell": {"a": 4.915, "b": 5.225, "c": 5.574, "alpha": 117.47, "beta": 102.42, "gamma": 90.01}, "sites": [["Mo", "1a", 0, 0, 0], ["Mo", "1a", 0.4451, 0.5024, 0.0048], ["F", "1a", 0.1661, 0.6352, 0.7659], ["F", "1a", 0.1656, 0.136, 0.7656], ["F", "1a", 0.2741, 0.3773, 0.2508], ["F", "1a", 0.287, 0.8777, 0.251], ["F", "1a", 0.6153, 0.3559, 0.7105], ["F", "1a", 0.6915, 0.8492, 0.6977], ["F", "1a", 0.7554, 0.3244, 0.1664], ["F", "1a", 0.7676, 0.8293, 0.1669]], "relaxed_in": "r²SCAN+U+rVV10 (U = 2.7 eV on Mo)", "before_relaxation": {"source": "a calculated one from the Materials Project", "space_group": "P1", "cell": {"a": 5.069, "b": 5.333, "c": 6.378, "alpha": 113.59, "beta": 110.85, "gamma": 90.02}, "sites": [["Mo", "1a", 0, 0, 0], ["Mo", "1a", 0.4422, 0.5008, 0.0012], ["F", "1a", 0.1157, 0.6438, 0.7875], ["F", "1a", 0.1361, 0.1448, 0.7883], ["F", "1a", 0.2826, 0.3812, 0.2263], ["F", "1a", 0.3608, 0.8818, 0.2252], ["F", "1a", 0.5407, 0.3715, 0.7205], ["F", "1a", 0.6497, 0.8709, 0.7187], ["F", "1a", 0.7528, 0.2914, 0.1444], ["F", "1a", 0.8186, 0.7925, 0.1453]]}}, "values": {"formation_energy_eV_per_atom": -2.665, "energy_above_hull_meV_per_atom": 22, "band_gap_eV": 2.57, "gap_is_direct": false, "least_direct_gap_eV": 2.58, "density_g_per_cm3": 4.63, "volume_Å3_per_atom": 12.32, "magnetic_order": "antiferromagnetic", "kind_of_order_is_decided_in_this_method": true, "net_moment_μB_per_formula_unit": 0.0, "dimensions_of_bonding": 2, "is_polar": true, "nearest_neighbours_Å": {"Mo–F": 1.85}, "neighbours": {"Mo1 and Mo2": "7 F at 1.85 to 2.08 Å", "F1, F2, F3, F4, F7 and F8": "2 Mo at 2.04 to 2.08 Å (110 to 135° apart)", "F5 and F6": "1 Mo at 1.85 Å"}, "shortest_distances_of_other_pairs_Å": {"Mo–Mo": 3.4}, "lowest_mixture_of_other_formulas": [{"formula": "MoF5", "space_group": "C2/m", "share_of_atoms": 0.6, "formation_energy_eV_per_atom": -2.616, "structure_is_from": "the Materials Project"}, {"formula": "MoF3", "space_group": "R-3c", "share_of_atoms": 0.4, "formation_energy_eV_per_atom": -2.793, "structure_is_from": "the Materials Project"}], "energy_above_that_mixture_meV_per_atom": 22}, "notes_on_the_results": {"notes": ["DFT reaches this structure both by itself and after a learned potential has taken the relaxation's first steps. No distortion of lower symmetry was looked for, except any that an order of spins or orbitals brings, so the crystal may be unstable against one.", "The crystal's relaxation moved far from the starting structure.", "The crystal's structure is within 0.1 Å of space group Cm.", "Through its 7 F, each Mo shares edges with 2 Mo, and corners with 2 Mo.", "The strongest bonds, judged by their lengths, form layers, and the shortest contact between those is F–F at 2.73 Å.", "Another structure of this formula, one built by analogy with a form of CrF₄, in space group C2/c, lies 8 meV per atom below the crystal. That structure has a formation energy of −2.673 eV per atom and 13.1 Å³ per atom, and is listed with 40 atoms in its primitive cell. On its own mesh of k-points, that structure's gap is 2.2 eV in r²SCAN+U+rVV10 (a full calculation may find another magnetic order, and a gap that differs by about 1 eV).", "Occupations of the d shells' natural orbitals, out of 1 for each spin, with U = 2.7 eV on Mo: Mo1, majority 0.98, 0.97, 0.29, 0.28, 0.25 and minority 0.26, 0.24, 0.22, 0.14, 0.12; Mo2, majority 0.98, 0.97, 0.29, 0.28, 0.25 and minority 0.26, 0.24, 0.22, 0.14, 0.12.", "The electrons with a U may settle in several states, and this is the lowest that a search found in this cell.", "A U works against bonds between atoms of Mo or W, and favours moments in their place. In our tests the U stretched the Mo–Mo pairs of four halides 0.6 to 0.7 Å beyond their measured lengths, which r²SCAN alone missed by 0.2 to 0.3. It stretched two other crystals' by 0.2, and left several as they were. In this crystal, atoms of Mo or W have moments, and their polyhedra share edges or faces. Not all such neighbours really bond. But if these do, their moments, their couplings and the gap may be false, and a form with shorter bonds may be more stable.", "The gap in r²SCAN+U+rVV10 may be too narrow, but a U on Mo or W can also open a gap in a crystal that is really a metal."]}, "run_times": {"relaxation_and_ground_state": ["The learned potential PET-MAD, first guess at the structure, which DFT may not use (10 atoms): 16 s on 4 vCPUs (Intel Xeon).", "r²SCAN+U+rVV10 single point, 31 runs (spin-polarised): from 6 s (10 atoms, 80 k-points) to 49 s (20 atoms, 120 k-points, light settings) on 16 vCPUs (AMD EPYC), summing to 7.4 min.", "r²SCAN+U+rVV10 single point, 3 runs (10 atoms, 80 k-points, light settings): from 9 s to 17 s (spin-polarised) on 4 vCPUs (AMD EPYC), summing to 42 s.", "r²SCAN+U+rVV10 search for the lowest filling of the orbitals, 3 runs (spin-polarised, light settings): from 30 s (20 atoms, 12 k-points) to 84 s (10 atoms, 3×3×3 k-mesh) on 4 vCPUs (AMD EPYC), summing to 2.8 min.", "r²SCAN+U+rVV10 relaxation, 14 runs (spin-polarised): from 9 s (10 atoms, 60 k-points, 2 steps) to 1.9 min (20 atoms, 192 k-points, 8 steps) on 16 vCPUs (AMD EPYC), summing to 8.5 min.", "r²SCAN+U+rVV10 single point with band energies, 2 runs (20 atoms, 192 k-points, spin-polarised): 54 s (bands at 30 k-points) and 62 s (bands at 169 k-points) on 16 vCPUs (AMD EPYC).", "Together these used 5.0 vCPU-hours."]}}